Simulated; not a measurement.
{"formula": "CoPd", "space_group": "R-3m", "property": "magnetocrystalline anisotropy and orbital moments", "method": {"name": "r²SCAN with spin–orbit coupling, in the projected form, by second variation, summed by tetrahedra", "program": "dft", "known_error": "On 20 ferromagnetic metals in our tests, given their measured structures and orders, it had the measured easy direction for 16 and the anisotropy constant within a factor of two for 10, but another order can reverse its sign. r²SCAN has no unique form for spins that can tilt. On 60 random magnets with small cells, in the DFT code but with smearing, older PAW data and coarser k-meshes, the spin–orbit part in its multicollinear form, which we trust less, differed from the projected form's by a median of 21%, and had the other sign for 6. In the projected form, second variation came within 10% of self-consistent runs for 56 of the 58 of those that had both."}, "notes": ["The anisotropy field is 2K/M, the magnetic hardness is √(K/μ₀M²), and the bound on the energy product is for a coercivity as large as that field.", "The anisotropy is for 0 K, and includes the dipolar energy. We haven't tested the orbital moments against measurements.", "The remaining notes are on the crystal's structure and ground state.", "r²SCAN puts the magnetic metals Cr, Fe and Co too low in energy beside many of their compounds, so one that has been made can seem unstable, most of all where that element is among its competing phases.", "r²SCAN can give a metal moments that are too large, or that the real one lacks, and can choose the wrong order."], "structure": {"cell": {"a": 2.658, "c": 12.847}, "sites": [["Co", "3a", 0, 0, 0], ["Pd", "3b", 0, 0, 0.5]], "relaxed_in": "r²SCAN", "starting_structure": "a calculated one from the Materials Project"}, "values": {"anisotropy_constant_MJ_per_m3": 2.95, "anisotropy_energy_meV_per_magnetic_atom": 0.48, "easy_axis": "c", "direction_is_clear_of_the_k_point_error": true, "anisotropy_field_T": 7.5, "magnetic_hardness_parameter": 1.94, "bound_on_the_energy_product_kJ_per_m3": 197, "spin_magnetisation_T": 0.99, "orbital_moments_μB": {"spins along c": {"Co": 0.109, "Pd": 0.024}, "spins along a": {"Co": 0.097, "Pd": 0.029}}}, "measured": ["Measured on CoPd (alloy, Fm-3m): saturation moment per atom 1.165 μB (magnetic induction)."], "ground_state": {"method": "r²SCAN", "program": "dft", "energy_above_hull_meV_per_atom": 128, "magnetic_order": "ferromagnetic"}, "notes_on_the_results": {"notes": ["Spin–orbit coupling is added to the collinear state by second variation. In r²SCAN the spin moments within atomic spheres are Co 2.15, Pd 0.25 μB.", "The easy axis is c. Spins at right angles to it, along a, cost 0.48 meV per magnetic atom more, so K = 2.95 MJ/m³, to within about 0.07 from the k-points and how they are summed.", "In meV per magnetic atom, the energy along a less that along c is made of +0.52 from spin–orbit coupling in second variation with smearing, +0.00 from removing the smearing and −0.03 from the dipolar fields between the atoms (without a sample's shape). Half the change in each element's spin–orbit energy is Co +0.17, Pd +0.34. That splits what two elements cause together equally between them, and would add up to the first part if second order were exact.", "Orbital moments are means over a site's atoms, projected on orthogonalised (Löwdin) atomic orbitals, in second variation, and positive where parallel to the atom's spin.", "The dipolar part is summed over the spin density of the run without spin–orbit coupling. It leaves out each atom's field on itself, taking an atom to be all the points that lie nearest to it.", "In its projected form, r²SCAN sees the spin density only along the direction that is being tested, so a tilt of the spins away from that direction has no exchange field.", "By the DFT code's own check, the state without spin–orbit coupling may be unstable. No lower one was sought, and it could have another anisotropy.", "The finest k-mesh has 10,976 points. The directions' energies are summed on it by tetrahedra, which have no smearing but converge more slowly with the k-mesh. The density, the spin and orbital moments and the elements' shares have a Gaussian smearing of 0.1 eV. The PAW data and the cutoff, of 561 eV, are the defaults of the DFT code.", "The remaining notes are on the crystal's structure and ground state.", "Another structure of this formula, one built by analogy with a form of CoPt, in space group P4/mmm, lies 50 meV per atom below the crystal."]}, "run_times": {"this_property": ["r²SCAN single point (2 atoms, 1,372 k-points, spin-polarised): 7 s on 4 vCPUs (Intel Xeon).", "NumPy and SciPy, dipolar sum over the spin density: 1 s on 4 vCPUs (Intel Xeon).", "r²SCAN single point with force-theorem magnetic anisotropy, continued from the converged state (2 atoms, 1,372 k-points, 10,976-point k-mesh for the non-self-consistent bands, spin-polarised): 34 s on 4 vCPUs (Intel Xeon).", "Together these used 2.8 vCPU-minutes."]}}